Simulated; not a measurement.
{"what": "The passage of one Bi atom through monolayer h-BN with a divacancy.", "series": ["Metals through monolayer h-BN with a divacancy (the metal changes)", "Bi through openings in monolayer h-BN (the opening changes)", "Bi through sheets with a divacancy (the sheet changes)"], "method": "Plane-wave PAW DFT in our DFT code, with a smooth cutoff about 510 eV, Gaussian smearing of 0.01 eV, a dipole correction and a search for lower electronic states at each minimum and top. Structures, and every value that names no other method, are from r²SCAN+rVV10 on Γ alone, at its own lattice constant. The values of HSE06+rVV10, rev-vdW-DF2, RPBE are single points at those structures, and not their own minima or saddles. HSE06's rVV10 has our DFT code's own fitted damping. RPBE has no dispersion. The periodic cell is neutral, with one guest, and the sheet free-standing, with no substrate, metal film or field. Energies are static, with no zero-point or thermal terms, and with collinear spin and no spin–orbit coupling.", "search": "The learned potential PET-MAD-S 1.6 proposed the structures: it dropped the atom on up to ten spots of each face (or of one, where they're alike) and put it at 16 random places in the sheet, all within 2.5 Å of the defect's middle, and relaxed 11 ways through, of which 1 had its minima relaxed in DFT. The minima and tops given here were then relaxed in r²SCAN+rVV10, with every atom free and the cell fixed, the tops by a climbing elastic band. The atom was also dropped into the widest channel in r²SCAN+rVV10 itself. The path is the lowest over all those hops, which may be joined through copies by symmetry. Hops that looked far lower than the highest weren't climbed. No path was tried on which the atom stays behind in place of one of the sheet's, so a lower route may exist.", "lab_check": "The barriers are unchecked, as we found no measured one for a metal's passage through a known opening. Against related measurements, mostly on supported sheets or bulk crystals, r²SCAN+rVV10 missed two of our marks. Taking a top under the free atom's energy plus 0.3 eV as passable, it gave 4 of 5 reported outcomes (3 of them inferred with DFT's help), but not the only one that was blocked, Au at bilayer silica. For K on graphene it gave a binding 46% (0.46 eV) stronger, and a height just over 7% lower, than those on graphite, against marks of 25% and 7%. It met our marks on 6 bond lengths in graphene's holes (1.2% off on average; 4 are EXAFS fits of N-doped carbon powders) and on adatoms' sites and magnetism (5 of 6 right, but not Co's site).", "known_errors": "The search can miss a lower path or minimum. A second one, with other random starts and twice the effort, moved 5 of 58 random cases' barriers by over 0.1 eV: one down by 0.4 eV (53%), and four up by 8 to 14%. Another learned potential led DFT to a barrier over 0.1 eV lower in 2 of 27 (by 4 to 5%), and to such a deeper minimum in 1 of 28 (by 7% of its binding). Cells about twice as large moved 10 barriers by 0.05 eV on average (1.5% of their mean, but 45% of the smallest), and their binding energies by up to 7%, though the cases that depend most on the k-mesh weren't among them. In 4 cases VASP, on the same structures, differed by up to 0.02 eV in the barrier (at most 8%) and up to 0.13 eV in the binding energy (29% of that one).", "definitions": "A minimum counts if the guest has pulled none of the sheet's atoms from its place and lies within 3.3 Å of the defect's axis, or else only where no other was found. A landing is the lowest such one that an atom dropped from that side relaxed into, which can lie within the sheet, or at which the proposed paths stopped at over 0.5 Å from the middle on that side, if the way from there has the same top. A barrier is the path's top over that landing, so it leaves out the energy to get away again afterwards. The binding energy is the free atom's and the empty sheet's, less that of the deepest minimum that counts, which needn't lie on the path. A height is over the sheet's middle plane, as that lies about the atom. The solid metal is rhombohedral Bi.", "empty_sheet": {"cell": "B35N35", "unstrained_lattice_constant_A": 2.499, "faces_are_alike": true, "widest_straight_channel_radius_to_the_nuclei_A": 1.9, "buckling_A": 0.02, "cell_moment_muB": {"r²SCAN+rVV10": 0.0, "HSE06+rVV10": 0.0, "rev-vdW-DF2": 0.0, "RPBE": 0.0}, "highest_filled_and_lowest_empty_level_from_the_upper_vacuum_eV": {"r²SCAN+rVV10": [-6.04, -4.43], "HSE06+rVV10": [-6.59, -4.02]}, "about": "This is the lowest form that was found from starts near the plain cut. One whose atoms have hopped to other sites could be lower.", "largest_move_as_the_opening_relaxed_A": 0.24}, "free_atom_moment_muB": {"r²SCAN+rVV10": 3.0, "HSE06+rVV10": 3.0, "rev-vdW-DF2": 3.0, "RPBE": 3.0}, "outcome": "In r²SCAN+rVV10 the opening holds the atom 4.8 eV more tightly than the perfect sheet does, so getting away costs more than passing.", "energies": {"barrier_from_above_eV": {"r²SCAN+rVV10": 2.66, "HSE06+rVV10": 2.57, "rev-vdW-DF2": 2.63, "RPBE": 2.71}, "binding_energy_eV": {"r²SCAN+rVV10": 4.93, "HSE06+rVV10": 5.24, "rev-vdW-DF2": 5.06, "RPBE": 4.17}, "top_over_the_free_atom_eV": {"r²SCAN+rVV10": -2.26, "HSE06+rVV10": -2.67, "rev-vdW-DF2": -2.43, "RPBE": -1.46}, "deepest_minimum_over_the_solid_metal_eV": {"r²SCAN+rVV10": -2.38}, "top_over_the_solid_metal_eV": {"r²SCAN+rVV10": 0.29}, "deepest_minimum_over_an_adatom_on_the_perfect_sheet_eV": {"r²SCAN+rVV10": -4.75, "HSE06+rVV10": -5.05, "rev-vdW-DF2": -4.88, "RPBE": -4.29}, "top_over_an_adatom_on_the_perfect_sheet_eV": {"r²SCAN+rVV10": -2.08, "HSE06+rVV10": -2.48, "rev-vdW-DF2": -2.25, "RPBE": -1.58}}, "agreement": {"barrier_from_above": "The 4 functionals span 0.14 eV (5% of r²SCAN+rVV10's value), and agree on the sign.", "binding_energy": "The 4 functionals span 1.07 eV (22% of r²SCAN+rVV10's value), and agree on the sign.", "top_over_the_free_atom": "The 4 functionals span 1.21 eV (54% of r²SCAN+rVV10's value), and agree on the sign."}, "rates": {"about": "log₁₀ of the passages a second of an atom at the upper landing, by Arrhenius's law with an assumed, and not calculated, attempt frequency of 10¹³ per second. It leaves out getting away on the far side, and the atom's leaving by easier ways.", "at_100_C": {"r²SCAN+rVV10": -22.9, "HSE06+rVV10": -21.7, "rev-vdW-DF2": -22.5, "RPBE": -23.6, "spread_in_decades": 1.9}, "at_400_C": {"r²SCAN+rVV10": -6.9, "HSE06+rVV10": -6.2, "rev-vdW-DF2": -6.7, "RPBE": -7.3, "spread_in_decades": 1.0}}, "landing_from_above": {"height_A": 1.38, "nearest_neighbours_A": {"N": [2.21, 2.21], "B": [2.46, 2.46]}, "guest_hirshfeld_moment_muB": 0.23, "guest_bader_charge_e": 0.98, "largest_move_of_a_sheet_atom_A": 0.6, "cell_moment_muB": {"r²SCAN+rVV10": 1.0, "HSE06+rVV10": 1.0, "rev-vdW-DF2": 1.0, "RPBE": 1.0}, "highest_filled_and_lowest_empty_level_from_the_upper_vacuum_eV": {"r²SCAN+rVV10": [-4.23, -3.09], "HSE06+rVV10": [-4.64, -2.98]}}, "top_of_the_path": {"height_A": 0.0, "nearest_neighbours_A": {"N": [2.13, 2.13], "B": [2.17, 2.17]}, "guest_hirshfeld_moment_muB": 0.46, "guest_bader_charge_e": 0.83, "largest_move_of_a_sheet_atom_A": 0.92, "cell_moment_muB": {"r²SCAN+rVV10": 1.0, "HSE06+rVV10": 1.0, "rev-vdW-DF2": 1.0, "RPBE": 1.0}, "highest_filled_and_lowest_empty_level_from_the_upper_vacuum_eV": {"r²SCAN+rVV10": [-3.98, -2.98], "HSE06+rVV10": [-4.33, -2.86]}, "energy_of_bending_the_sheet_alone_eV": 2.63}, "path": {"about": "From above to below, in r²SCAN+rVV10. Energies count from the landing from above, and the images' include the smearing's entropy.", "steps": [{"minimum_eV": 0.0, "height_A": 1.38, "nearest_neighbours_A": {"N": [2.21, 2.21], "B": [2.46, 2.46]}}, {"hop": "climbed", "top_eV": 2.66, "images_height_A": [1.38, 1.33, 1.22, 0.0, -1.22, -1.33, -1.38], "images_eV": [0.0, 0.11, 0.45, 2.66, 0.44, 0.08, 0.0], "images_cell_moment_muB": [1.0, 1.0, 1.0, 1.0, 1.0, 1.0, 1.0]}, {"minimum_eV": 0.0, "height_A": -1.38, "nearest_neighbours_A": {"N": [2.21, 2.21], "B": [2.46, 2.46]}}], "crosses_this_far_from_the_axis_A": 0.1}, "structures": {"about": "Cartesian positions in Å, from r²SCAN+rVV10, of the guest and of 24 of the sheet's atoms about its way.", "cell": [[14.996, 0.0, 0.0], [-7.498, 12.987, 0.0], [0.0, 0.0, 14.0]], "empty": ["B -1.95 2.53 0.00", "N -0.71 1.88 0.00", "N -1.90 3.98 0.00", "B 1.90 -3.95 0.00", "B 0.79 -1.63 0.00", "N 1.93 -2.51 0.00", "B 1.81 0.13 0.00", "N 3.14 -0.41 0.00", "B 0.60 2.41 0.00", "N 1.81 1.63 0.00", "N 0.61 3.90 0.00", "B 3.19 -1.84 0.00", "B 4.37 0.33 0.00", "B 3.07 2.43 0.00", "N 4.35 1.77 0.00", "N -4.39 -0.34 0.00", "N -3.07 -2.48 0.00", "B -3.17 0.42 0.00", "N -1.98 -0.32 -0.01", "N -3.20 1.85 0.00", "B -0.57 -3.87 0.00", "N 0.64 -4.65 0.00", "B -1.79 -1.72 0.00", "N -0.51 -2.38 0.00"], "landing_from_above": ["Bi -0.13 0.08 1.68", "B -1.83 2.53 0.37", "N -0.55 1.93 0.55", "N -1.86 3.97 0.10", "B 1.87 -3.98 0.10", "B 0.57 -1.93 0.45", "N 1.85 -2.53 0.30", "B 1.95 0.47 0.43", "N 3.12 -0.34 0.29", "B 0.63 2.60 0.19", "N 1.90 1.85 0.13", "N 0.63 4.01 -0.10", "B 3.11 -1.79 0.26", "B 4.38 0.38 0.07", "B 3.15 2.55 -0.08", "N 4.38 1.81 -0.06", "N -4.37 -0.37 0.10", "N -3.15 -2.55 -0.09", "B -3.11 0.32 0.37", "N -1.95 -0.49 0.56", "N -3.10 1.79 0.39", "B -0.64 -4.00 -0.06", "N 0.62 -4.70 -0.03", "B -1.93 -1.85 0.20", "N -0.66 -2.57 0.15"], "top_of_the_path": ["Bi 0.07 -0.04 0.00", "B -1.83 2.54 -0.22", "N -0.54 1.96 -0.41", "N -1.86 3.99 -0.28", "B 1.87 -4.00 0.35", "B 0.56 -2.03 0.72", "N 1.86 -2.53 0.39", "B 2.03 0.53 -0.71", "N 3.12 -0.34 -0.39", "B 0.66 2.65 -0.67", "N 1.96 1.94 -0.85", "N 0.65 4.08 -0.62", "B 3.07 -1.77 0.00", "B 4.40 0.38 -0.35", "B 3.20 2.62 -0.63", "N 4.41 1.83 -0.47", "N -4.39 -0.38 0.28", "N -3.21 -2.60 0.62", "B -3.11 0.31 0.22", "N -1.97 -0.51 0.41", "N -3.06 1.77 0.00", "B -0.67 -4.08 0.63", "N 0.62 -4.74 0.47", "B -1.96 -1.90 0.68", "N -0.70 -2.67 0.85"]}, "run_times": ["relaxation with r²SCAN+rVV10 in our DFT code (2 atoms): 4 s on 8 vCPUs (AMD EPYC).", "starting structures, relaxed by the learned potential PET-MAD-S 1.6 (70 atoms): 67 s on 4 vCPUs (AMD EPYC).", "r²SCAN+rVV10 relaxations in our DFT code, with searches for lower electronic states, 21 runs (70 to 71 atoms): 45 to 225 s each on 16 vCPUs (AMD EPYC).", "a search for resting places and paths, by the learned potential PET-MAD-S 1.6 (71 atoms): 649 s on 8 vCPUs (AMD EPYC).", "r²SCAN+rVV10 climbing elastic band in our DFT code, with a search for lower electronic states at its top (71 atoms): 764 s on 16 vCPUs (AMD EPYC).", "single points in our DFT code, with searches for lower electronic states, by r²SCAN+rVV10, rev-vdW-DF2, RPBE, 4 runs (1 to 71 atoms): 55 to 257 s each on 16 vCPUs (AMD EPYC).", "HSE06+rVV10 single point in our DFT code, started from r²SCAN+rVV10's, with searches for lower electronic states, 4 runs (1 to 71 atoms): 16 to 29 s each on one H200.", "single points in our DFT code, with searches for lower electronic states, by r²SCAN+rVV10 (70 atoms): 126 s on 16 vCPUs (AMD EPYC).", "r²SCAN+rVV10 relaxation of the solid metal in our DFT code (2 atoms): 11 s on 8 vCPUs (AMD EPYC)."]}